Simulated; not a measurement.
{"formula": "Pt3Sn2", "space_group": "Cmcm", "property": "plasma frequency and Fermi velocity", "method": {"name": "r²SCAN", "program": "The DFT code and BoltzTraP2 26.3.1", "known_error": "In our tests on 28 metals, its plasma frequencies missed the measured ones by 13% in the median and were mostly too high, most of all in the magnets Fe and FeSn, at 1.7 and 2.6 times the measured."}, "notes": ["BoltzTraP2 interpolated the bands from 509 irreducible k-points. The sums over the Fermi surface are at 300 K, without spin–orbit coupling. The plasma frequency is Drude's, unscreened. All electrons are taken to have one mean free path λ, which isn't calculated. Correlations that make electrons heavier are left out."], "values": {"plasma_frequency_eV": 5.17, "rms_fermi_velocity_1e5_m_per_s": 7.39, "resistivity_times_mean_free_path_1e-16_ohm_m2": 14.5, "lowest_plasma_frequency_eV": 4.32, "highest_plasma_frequency_eV": 6.3, "resistivity_times_mean_free_path_along_best_axis_1e-16_ohm_m2": 10.7, "resistivity_times_mean_free_path_along_worst_axis_1e-16_ohm_m2": 19.3}, "structure": {"cell": {"a": 3.832, "b": 12.576, "c": 7.839}, "sites": [["Pt", "4c", 0, 0.4699, 0.25], ["Pt", "8f", 0, 0.3429, 0.5592], ["Sn", "4a", 0, 0, 0], ["Sn", "4c", 0, 0.2536, 0.25]], "relaxed_in": "r²SCAN", "starting_structure": "a calculated one from the Alexandria database"}, "ground_state": {"method": "r²SCAN", "program": "dft", "energy_above_hull_meV_per_atom": 24, "magnetic_order": "none"}, "notes_on_the_results": {"notes": ["The plasma frequency is 6.30 eV along a, 4.68 along c and 4.32 along b, with a root mean square of 5.17. On their own k-mesh, these sums have 0.35 states per eV and atom at the Fermi level.", "The resistivity times λ is 10.7 × 10⁻¹⁶ Ω m² along a, 16.4 along c and 19.3 along b, with a harmonic mean of 14.5."]}, "run_times": {"this_property": ["r²SCAN single point with band energies, 5 runs (10 atoms, 240 k-points): from 10 s (bands at 81 k-points) to 22 s (bands at 320 k-points) on 16 vCPUs (AMD EPYC), summing to 84 s.", "BoltzTraP2, band interpolation and Boltzmann transport, 3 runs (10 atoms, 6 bands): from 7 s (81 irreducible k-points) to 10 s (201 irreducible k-points) on 4 vCPUs (AMD EPYC), summing to 25 s.", "Together these used 24 vCPU-minutes."]}}